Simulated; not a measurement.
{"film": "amorphous InGaZnO₄ (cooled at 270 K/ps)", "defect": "a doubly ionised oxygen vacancy", "series": "Oxygen vacancies in whole cells of amorphous In–Ga–Zn oxides, from film to film", "method": "Plane-wave PAW DFT in our DFT code, at the one k-point (¼, ¼, ¼) and at the film's own fixed lattice. r²SCAN found the structures, with the middle of a smooth cutoff at 330 eV in the searches and then at 540 eV. HSE06, DD-PBE0 and HISS are single points at those structures, at 510 eV. DD-PBE0 has 1/ε∞ = 0.279 of exact exchange, by the film's calculated ε∞, and HISS is a double range-separated hybrid. An even number of electrons was relaxed without spin, and then tested for a lower magnetic state in r²SCAN, but not in the hybrids. \"HSE06, relaxed\" has each structure converged again in HSE06. The search alone was at the k-point (½, ½, ½). A site is named by the metals about its O in the perfect film. A vacancy's site is the O's place that is left over when all O are matched to those by the least movement. The vacancy was relaxed at every O, and again with each near O halfway into it. Further starts came from a learned potential, which relaxed nine hard shakes at every O, and annealed the 16 lowest sites for 16 ps at up to 900 K. The neutral vacancy was relaxed at every O and about the lowest ionised forms, with metals drawn together, but had no anneal of its own, which may raise the level. A neutral form counts only if it keeps its electrons, though one that gives them to the conduction band may lie lower. A minimum or a hop wasn't kept if its atoms that move over 0.5 Å (16 or more, for a neutral form) form a chain across the cell, and so join their own images. A glass can relax for good when it's disturbed. So at low or limiting minima the defect was undone and the film relaxed, and any gain of over 0.05 eV was added back there, and at each minimum that is nearer to that film than to the first. That test can miss a gain, so a low site may still owe some of its depth to one. It can also find a gain that a form hadn't taken, which puts that form too high. A vacancy's O was put back in its own place and in other holes, 24 of them for the lowest sites. A minimum's chain across the cell was counted from the first film. But once the search had ended, up to two refused minima of charge +2 were tested further, if they lay over 0.05 eV under the lowest and had no chain as counted from a film that had relaxed for good. Each was kept if it stayed that low after more tests for a gain, and also after allowing for its change against plain vacancies in a cell four times as large. A gain that those tests found was also added back at any kept minimum that is nearer to its film than to every earlier one. The table's energies are r²SCAN single points at 540 eV on the search's structures. An O's lowest minimum may also be one that the search for hops came upon, and the low sites were searched hardest. The cell's lowest were relaxed again at 540 eV. A linear fit of ours, of the hybrids' energies to interatomic distances, then picked any further minima of charge +2 that a hybrid might put under the lowest, and up to three of those were converged too. One was passed over if it lay in another relaxed film, or if its own or a neighbour's undoing showed a gain in r²SCAN, or by that fit one of over half its depth in a hybrid. No value is the fit's. A formation energy has the Fermi level at the same method's conduction edge, with the atoms at rest, counts O from ½O₂ and H from ½H₂, and has Kumagai and Oba's correction for a charge's images, as the mean over the cell's converged structures at that charge. The level is the Fermi level at which the lowest forms that were found at the two charges tie, wherever they lie in the cell. It's counted from that edge, so one in the gap is negative. Lengths, charges and harmonic wavenumbers are r²SCAN's. In, Ga and Zn count as bonded to O within 2.65, 2.35 and 2.5 Å, and to H within 2.45, 2.2 and 2.25. A bond to O is broken or made if it passes that by 0.15 Å on both sides.", "film's_making": "The film is modelled by 8 cubic, periodic and stoichiometric cells of 168 atoms, with no surface and no hydrogen of their own. A learned potential cooled each from a melt, at 270 K/ps from 1,900 to 700 K, at no pressure. r²SCAN relaxed the cells to zero pressure, though a cube keeps a shear stress of about 1 GPa, and aged them: it put a vacancy (neutral, and +2) or a proton at each O, or a hydride beside each metal atom, relaxed, undid that and relaxed again, and kept any form that was over 0.04 eV lower with no O–O or metal–metal bond. A wider search can still find lower ones. A sputtered or ALD film isn't made so, and its structure may differ.", "known_errors": "In six cells of different compositions, r²SCAN's search for the ionised vacancy went on with more starts at every O, about 65% more hops and a longer anneal at 1,000 K, which lowered the lowest site in two, by 0.05 and 0.15 eV (2 and 10% of the long-range barrier). None of those cells was of lowered density. A minimum that is nearer to several relaxed films than to the first takes the greatest of their gains, which may be too much. At the search's own sites every method takes r²SCAN's gain, which the lowest has in about a third of the cells. Some of a site's depth in a hybrid may be a gain of the film's that r²SCAN lacks. The remaining tests were of defects at single sites in such films. Forms in five compositions were relaxed again in cells eight times as large, in r²SCAN at the lower cutoff and with no new search. Some bare vacancies then gave their electrons to the band, and fell by 0.4 to 1.5 eV (30% of r²SCAN's gap or more), so the small cell can hold forms that a film wouldn't. They were all three neutral ones whose filled level lay within 0.3 eV of the conduction edge, three of 13 from there to 0.7, and seven of nine at +1 within 0.6, but none of 13 deeper forms. With electrons kept at the defect, 39 levels moved by 0.05 eV (root mean square; 4% of that gap), and 81 formation energies by 0.06, but 20 others, in which more than five atoms move over 0.5 Å, by 0.18 (15%). At the same structures, 16 r²SCAN levels differed in VASP by 0.04 eV, and 40 formation energies by 0.07 (root mean squares; 3 and 5% of the gap). From each method's conduction edge, 29 levels lay on average 0.57 eV higher in r²SCAN than in the RPA with G₀W₀'s edge, and 0.40 higher in HSE06 (19 and 14% of G₀W₀'s gap). DD-PBE0's and HISS's differed from the RPA's by 2 and 5% of it (root mean squares), though their gaps are 17% wider.", "lab_check": "We found no measured thermodynamic level or formation energy of this defect in an amorphous film, so those and their trends with composition are unchecked. In crystalline ZnO, each method makes the vacancy deep, with no stable +1 charge, as is observed. Its filled level's depth there was 32% (1.0 eV) less than its absorption peak's energy in HSE06, which misses our bar of 0.8 eV, and 9 to 11% less in DD-PBE0 and HISS. With no bar set, 53 neutral vacancies' filled levels in amorphous InGaZnO₄ were compared with the mean optical depths of states in two sorts of transistor, which were put down to vacancies only by comparison with DFT. On average HSE06's were 17 and 31% too shallow, DD-PBE0's 36 and 13% too deep, and HISS's within 15%. HSE06's gap of amorphous InGaZnO₄ is 21% under measured ones, and DD-PBE0's and HISS's are 8 to 9% over.", "cell": {"name": "cell 2", "atoms": "In24 Ga24 Zn24 O96", "side_Å": 13.05, "film's_density_g/cm³": 5.75, "defects_per_cm³": "4e+20"}, "table_in_r²SCAN": {"columns": "the O that was taken out and its metals; after a plain relaxation, the O whose place is vacant, the furthest move of an atom in Å and the energy; and the energy of the lowest minimum that was found with the first O's place vacant. Energies are in eV, over the table's lowest.", "rows": ["72 InGaZn2 78 1.9 1.15 2.30", "73 In2Zn2 73 0.9 1.66 1.66", "74 Ga3 74 0.8 2.98 1.35", "75 InGa2 75 1.4 0.82 0.57", "76 In2Zn 76 0.6 1.66 1.39", "77 InGaZn2 77 0.6 2.89 2.17", "78 InGaZn 78 1.1 1.32 0.39", "79 InGa2 79 0.7 2.95 2.95", "80 In2GaZn 80 0.6 1.70 1.38", "81 InGaZn2 81 1.0 1.41 1.41", "82 In2Ga 112 3.0 1.02 2.47", "83 In3Zn 83 1.1 2.40 2.21", "84 In2GaZn 84 1.0 1.07 0.85", "85 InGaZn 85 0.9 2.95 2.95", "86 Ga2Zn2 138 3.0 0.63 1.68", "87 Ga3 87 1.1 3.00 3.00", "88 In2Zn 88 0.8 1.51 0.92", "89 InGa2 89 1.1 1.69 0.27", "90 InGaZn2 90 0.9 1.24 0.62", "91 InGaZn 91 1.6 2.82 2.82", "92 InZn2 92 1.1 2.55 2.55", "93 In3Ga 93 1.3 0.78 0.49", "94 In2Ga2 94 1.4 1.73 1.73", "95 In2Ga 95 1.0 1.18 1.14", "96 GaZn2 96 1.1 3.08 3.08", "97 InGaZn2 97 1.6 0.83 0.83", "98 In2Zn2 98 1.4 0.54 0.18", "99 In3 144 1.6 1.55 1.01", "100 In2Ga 100 1.2 2.04 2.04", "101 InGaZn2 101 1.7 1.10 0.94", "102 InGaZn 102 0.9 1.07 0.41", "103 InGaZn 103 0.9 1.78 1.78", "104 InGaZn 104 0.8 1.80 1.53", "105 In2Zn 105 0.9 1.59 1.59", "106 Ga2Zn 106 1.2 2.51 2.29", "107 InGa2 107 1.0 0.66 0.00", "108 InGaZn 108 1.4 2.13 1.59", "109 InGaZn 109 1.0 2.91 2.63", "110 In2Zn 110 1.3 2.32 2.32", "111 GaZn3 111 0.5 1.51 0.76", "112 In2Zn2 112 0.7 0.99 0.33", "113 InGa2 144 2.8 1.58 none", "114 In3Zn 114 0.5 2.64 2.64", "115 GaZn2 115 0.7 1.23 1.01", "116 InGaZn 116 1.5 1.22 1.22", "117 In2Ga 117 0.8 2.41 2.41", "118 In2Ga2 127 2.2 0.98 none", "119 GaZn2 119 0.8 0.76 0.16", "120 In2Zn2 120 1.6 1.39 1.39", "122 InGaZn 122 0.8 2.04 2.04", "123 InGa2 123 1.7 1.44 1.44", "124 In3Ga 124 0.8 1.37 1.37", "125 InGaZn2 125 1.1 2.02 2.02", "126 In2Ga 126 1.3 1.73 0.76", "127 InGa2Zn 127 0.8 0.98 0.90", "128 Ga2Zn 128 1.4 2.96 2.89", "129 InZn2 129 1.1 1.20 1.07", "130 In2Zn 130 0.7 2.10 2.01", "131 InGaZn 131 0.7 1.41 1.41", "132 In3 132 1.1 2.54 2.54", "133 InGaZn2 143 1.7 2.20 2.20", "134 In2Ga2 93 1.4 0.78 0.77", "135 In2GaZn 135 0.5 2.59 2.54", "136 InGa2 136 1.2 2.45 1.56", "137 In2Ga 137 1.4 1.15 1.15", "138 In2Zn2 138 0.7 0.63 0.63", "139 InGaZn2 139 1.1 1.55 1.55", "140 InGa2 98 2.6 0.18 none", "141 In2Ga 141 0.7 1.90 1.10", "142 InGaZn 142 0.6 3.58 3.15", "143 InZn2 98 1.8 0.54 0.03", "144 InGaZn 150 1.7 0.95 0.63", "145 InGaZn 145 1.0 0.24 0.24", "146 InGaZn2 146 1.2 2.52 2.27", "147 In2Zn2 147 1.2 1.48 1.28", "148 Ga2Zn 148 0.7 2.73 2.49", "149 In3 149 0.4 2.40 2.15", "150 InGa2 150 0.9 1.00 0.91", "151 Ga3 151 1.0 2.86 2.86", "152 InGaZn 152 0.9 1.18 1.18", "154 InGa2 154 1.9 1.10 0.93", "155 InGa2 155 1.0 1.88 1.78", "156 In3 156 0.5 1.78 1.76", "157 In2GaZn 157 1.0 1.32 1.32", "158 In2Ga 158 0.8 1.47 1.36", "159 InGa3 159 1.6 1.52 1.31", "160 InGaZn2 160 0.9 3.29 3.03", "161 In2Zn2 161 0.7 1.32 1.26", "162 Zn4 162 0.8 1.68 1.68", "163 In3Zn 163 0.9 1.50 1.50", "164 In2Ga 93 2.3 0.57 0.53", "165 Ga2Zn 165 1.5 1.03 0.90", "166 Zn4 166 0.8 2.85 1.47", "167 In3Zn 167 0.8 1.20 1.16"], "after_a_plain_relaxation": {"mean_eV": 1.71, "standard_deviation_eV": 0.78, "mean_by_metals_eV": {"In2Zn2": "1.14 at 7 sites", "In2Ga2": "1.17 at 3 sites", "InZn2": "1.43 at 3 sites", "InGa2": "1.43 at 11 sites", "In2Ga": "1.50 at 9 sites", "GaZn2": "1.69 at 3 sites", "InGaZn": "1.83 at 15 sites", "In2Zn": "1.84 at 5 sites", "InGaZn2": "1.87 at 12 sites", "In3Zn": "1.93 at 4 sites", "In2GaZn": "2.00 at 5 sites", "In3": "2.07 at 4 sites", "Ga2Zn": "2.31 at 4 sites", "Ga3": "2.95 at 3 sites"}}}, "cell's_gap_eV": {"r²SCAN": 1.41, "HSE06": 2.52, "DD-PBE0": 3.5, "HISS": 3.42, "HSE06, relaxed": 2.54}, "lowest_at_charge_+2": [{"site": "O 107 (InGa2)", "its_metals_in_the_perfect_film_(and_how_many_O_each_has)": "Ga at 1.84 Å (4 O), Ga at 1.97 Å (5 O), In at 2.06 Å (5 O)", "film's_change": {"furthest_move": "In by 2.01 Å", "move_over_0.5_Å": "2 In, 3 Ga and 10 O", "bonds_broken": "6 In–O, 2 Ga–O and 2 Zn–O", "bonds_made": "4 In–O, 3 Ga–O and 2 Zn–O"}, "formation_energy_eV": {"r²SCAN": 1.86, "HSE06": 1.94, "DD-PBE0": 2.77, "HISS": 2.77, "HSE06, relaxed": 2.02}, "notes": ["Here or in a minimum beside it the film itself has relaxed for good, for which 0.11 eV, from the search, was added to every method's energy."]}, {"site": "O 107 (InGa2)", "its_metals_in_the_perfect_film_(and_how_many_O_each_has)": "Ga at 1.84 Å (4 O), Ga at 1.97 Å (5 O), In at 2.06 Å (5 O)", "film's_change": {"furthest_move": "In by 2.04 Å", "move_over_0.5_Å": "2 In, 3 Ga and 10 O", "bonds_broken": "6 In–O, 2 Ga–O and 2 Zn–O", "bonds_made": "4 In–O, 3 Ga–O and 3 Zn–O"}, "atoms_within_3.5_Å_xyz": "O -0.78 -0.55 -1.33; Ga -0.22 1.10 -1.94; In 1.19 1.63 1.15; O 2.40 0.25 0.01; O 0.86 2.18 -0.97; Ga 2.06 -1.50 -0.37; Zn -2.61 -0.64 -0.67; O 1.16 -2.45 0.91; O -0.72 2.74 1.25; O 1.74 0.22 2.63; Zn 0.04 -1.44 -2.91; O -3.01 1.11 0.59; O -1.78 2.09 -1.82; O 1.85 -1.90 -2.13; Ga -2.18 2.62 -0.07", "formation_energy_eV": {"r²SCAN": 1.87, "HSE06": 1.97, "DD-PBE0": 2.81, "HISS": 2.86, "HSE06, relaxed": 2.02}, "notes": ["Converging it again in HSE06 moved an atom by 0.6 Å, to the same structure as another site, so the two count once in relaxed HSE06.", "Here or in a minimum beside it the film itself has relaxed for good, for which 0.11 eV, from the search, was added to every method's energy."]}, {"site": "O 143 (InZn2)", "its_metals_in_the_perfect_film_(and_how_many_O_each_has)": "Zn at 1.89 Å (4 O), Zn at 1.97 Å (5 O), In at 2.09 Å (6 O)", "film's_change": {"furthest_move": "Zn by 1.68 Å", "move_over_0.5_Å": "4 Zn, 5 O and 2 In", "bonds_broken": "3 In–O and 4 Zn–O", "bonds_made": "3 In–O, 1 Ga–O and 4 Zn–O"}, "atoms_within_3.5_Å_xyz": "Zn 0.85 1.50 0.80; O 0.77 -1.78 0.52; O -0.40 1.88 -0.60; In -0.87 0.38 -1.93; O -1.08 -1.86 -1.58; O 2.46 1.05 -0.29; O 1.07 -0.27 -2.46; In 2.36 -1.10 -0.86; Zn 0.21 -1.89 2.37; O -1.16 -0.61 2.78; Ga 0.07 -3.04 -0.60; O 1.86 0.81 2.45; Zn -2.56 -1.20 1.77; O -2.79 1.66 0.93", "formation_energy_eV": {"r²SCAN": 1.9}, "notes": ["Here or in a minimum beside it the film itself has relaxed for good, for which 0.12 eV, from the search, was added to every method's energy."]}], "lowest_at_charge_0,_from_216_starts": [{"site": "O 145 (InGaZn)", "trapped_electrons": {"of_the_highest_filled_level": "In with 4 O has 19% (and gains 0.68 e), Ga with 3 O has 15% (and gains 0.47 e)", "closest_of_those_metals": "In–Ga at 2.61 Å, against 3.36 in the perfect film"}, "film's_change": {"furthest_move": "Zn by 1.50 Å", "move_over_0.5_Å": "3 Zn, 1 O and 1 In", "bonds_broken": "1 In–O and 1 Zn–O", "bonds_made": "1 In–O and 2 Zn–O"}, "formation_energy_eV": {"r²SCAN": 2.69, "HSE06": 2.51, "DD-PBE0": 2.58, "HISS": 2.95, "HSE06, relaxed": 2.37}}, {"site": "O 119 (GaZn2)", "trapped_electrons": {"of_the_highest_filled_level": "In with 3 O has 35% (and gains 0.94 e), Zn with 4 O has 7% (and gains 0.07 e)", "closest_of_those_metals": "In–Zn at 2.97 Å, against 4.00 in the perfect film"}, "film's_change": {"furthest_move": "O by 1.33 Å", "move_over_0.5_Å": "3 O, 1 Zn and 1 In", "bonds_broken": "3 In–O and 1 Zn–O", "bonds_made": "3 Zn–O"}, "atoms_within_3.5_Å_xyz": "O 0.95 0.00 1.01; Zn 1.47 -0.84 -0.86; Ga 1.22 1.70 0.27; Zn -1.30 -0.01 1.95; O -0.22 -0.69 -2.27; O 1.87 1.11 -1.41; O -0.33 2.69 0.38; O -3.00 0.23 0.90; Ga 2.63 -0.66 1.79; O -2.30 1.46 -1.82; O 3.15 -1.40 0.16; Ga -1.40 2.94 -1.20; In 0.63 1.22 -3.21", "formation_energy_eV": {"r²SCAN": 2.71, "HSE06": 2.36, "DD-PBE0": 2.41, "HISS": 2.7, "HSE06, relaxed": 2.35}}], "level_(+2/0)_from_the_conduction_edge_eV": {"r²SCAN": 0.41, "HSE06": 0.21, "DD-PBE0": -0.18, "HISS": -0.04, "HSE06, relaxed": 0.17}, "methods_agree_on_its_sign": false, "notes": ["In the search, the defect was undone at 60 minima of charge +2, and gains of up to 0.89 eV were added back at 57 of all 629."], "run_times": ["rough r²SCAN relaxations of a search, in our DFT code, 116 runs (167 atoms): 55 to 3,437 s each on 4 vCPUs (AMD EPYC, Intel Xeon).", "relaxations with a learned potential, and not DFT, 2 runs (167 atoms): 88 to 94 s each on one shared H100.", "anneals by molecular dynamics, and relaxations with a learned potential, and not DFT, 2 runs (167 atoms): 337 to 407 s each on one shared H100.", "r²SCAN single points at the search's sites, with the search for lower states, in our DFT code, 7 runs (167 atoms): 1,544 to 6,811 s each on 8 vCPUs (AMD EPYC, Intel Xeon).", "r²SCAN relaxation and single point, in our DFT code, 12 runs (167 to 168 atoms): 164 to 632 s each on 8 vCPUs (AMD EPYC, Intel Xeon).", "single points in HSE06, DD-PBE0, HISS, with the search for lower states, in our DFT code, 20 runs (167 atoms): 40 to 72 s each on one H100.", "HSE06 relaxation and single point, in our DFT code, 6 runs (167 atoms): 24 to 37 s each on one H100.", "single points in HSE06, DD-PBE0, HISS, with the search for lower states, in our DFT code (168 atoms): 40 s on one H200.", "HSE06 relaxation and single point, in our DFT code (168 atoms): 22 s on one H200.", "rough r²SCAN relaxations of a search, in our DFT code (168 atoms): 31 s on 8 vCPUs (AMD EPYC).", "single points in r²SCAN, HSE06, DD-PBE0, HISS, with the search for lower states, in our DFT code (168 atoms): 123 s on one H200.", "single points in HSE06, with the search for lower states, in our DFT code (168 atoms): 35 s on one H200.", "HSE06 relaxation and single point, in our DFT code, 5 runs (167 atoms): 480 to 818 s each on 16 vCPUs (AMD EPYC, Intel Xeon).", "the whole cell's rough r²SCAN force constants, by finite differences, in our DFT code, 11 runs (167 atoms): 5,731 to 10,797 s each on 4 vCPUs (AMD EPYC, Intel Xeon).", "single points in HSE06, DD-PBE0, HISS, with the search for lower states, in our DFT code, 5 runs (167 atoms): 710 to 814 s each on 16 vCPUs (AMD EPYC).", "r²SCAN saddle search and single point, in our DFT code, 14 runs (167 atoms): 254 to 1,129 s each on 8 vCPUs (AMD EPYC, Intel Xeon).", "HSE06 saddle search and single point, in our DFT code, 13 runs (167 atoms): 28 to 56 s each on one H100.", "the whole cell's rough r²SCAN force constants, by finite differences, in our DFT code, 12 runs (167 atoms): 129 to 241 s each on one H100.", "HSE06 saddle search and single point, in our DFT code (167 atoms): 678 s on 16 vCPUs (AMD EPYC).", "the molecule O₂ in each method, in our DFT code (2 atoms): 69 s on one H200."]}